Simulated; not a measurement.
{"formula": "Cs5PTe", "space_group": "P4/mmm", "property": "relaxed structure and formation energy", "method": {"name": "r²SCAN+rVV10", "program": "dft"}, "notes": ["A learned potential took the relaxation's first steps, and DFT finished it. No distortion of lower symmetry was looked for, except any that an order of spins or orbitals brings, so the crystal may be unstable against one.", "The values with spin–orbit coupling rest on a further run, with no atom moved. All the others leave it out.", "The hull is built from a list of measured and predicted phases of these elements, in the same method. Most of those were relaxed by a learned potential and then loosely by DFT, which in a few left the potential's cell as it was.", "A label such as Cs1 counts that element's sites, in the structure's order.", "The formation energy is relative to bcc Cs, black P (measured enthalpies usually start from red P or else from white P, which lies higher) and trigonal Te.", "Our list of phases has no other structure of this formula, so none was compared."], "caution": "Some of these results are doubtful; see the notes after them.", "structure": {"cell": {"a": 5.879, "c": 9.36}, "sites": [["Cs", "1a", 0, 0, 0], ["Cs", "4i", 0, 0.5, 0.2929], ["P", "1b", 0, 0, 0.5], ["Te", "1c", 0.5, 0.5, 0]], "relaxed_in": "r²SCAN+rVV10", "before_relaxation": {"source": "a guess, made by putting other elements into another crystal's structure, and relaxing or resizing it with learned potentials", "space_group": "P4/mmm", "cell": {"a": 5.971, "c": 9.55}, "sites": [["Cs", "1a", 0, 0, 0], ["Cs", "4i", 0, 0.5, 0.2917], ["P", "1b", 0, 0, 0.5], ["Te", "1c", 0.5, 0.5, 0]]}}, "values": {"formation_energy_eV_per_atom": -0.752, "energy_above_hull_meV_per_atom": 0, "cohesive_energy_eV_per_atom": 2.17, "band_gap_eV": 0.33, "gap_is_direct": false, "least_direct_gap_eV": 0.77, "density_g_per_cm3": 4.22, "volume_Å3_per_atom": 46.22, "magnetic_order": "none", "formation_energy_with_spin_orbit_eV_per_atom": -0.751, "band_gap_with_spin_orbit_eV": 0.33, "least_direct_gap_with_spin_orbit_eV": 0.76, "dimensions_of_bonding": 3, "is_polar": false, "nearest_neighbours_Å": {"Cs–P": 3.52, "Cs–Cs": 3.88, "Cs–Te": 4.02}, "neighbours": {"Cs1": "8 Cs at 4.02 Å and 4 Te at 4.16 Å", "Cs2": "2 P at 3.52 Å (113° apart), 3 Cs (1 at 3.88 and 2 at 4.02 Å) and 2 Te at 4.02 Å [CsP₂Te₂ tetrahedron, angles 94 to 113°]", "P": "8 Cs at 3.52 Å [PCs₈ cube]", "Te": "12 Cs (8 at 4.02 and 4 at 4.16 Å) [TeCs₁₂ cuboctahedron]"}, "lowest_mixture_of_other_formulas": [{"formula": "Cs3P", "space_group": "P6_3cm", "share_of_atoms": 0.571, "formation_energy_eV_per_atom": -0.35, "structure_is_by_analogy": true}, {"formula": "Cs2Te", "space_group": "Pnma", "share_of_atoms": 0.429, "formation_energy_eV_per_atom": -1.257, "structure_is_from": "the Materials Project"}], "energy_above_that_mixture_meV_per_atom": -13}, "notes_on_the_results": {"notes": ["With a gap as narrow as this crystal's, r²SCAN+rVV10 can put the wrong valley lowest, as it does in Ge.", "The relaxed crystal is itself among the listed phases, one built by analogy with a form of K₅PTe.", "No moments survive from a start with parallel spins.", "The band gap is indirect, from M to Γ. The least direct gap lies at Γ.", "In r²SCAN+rVV10, a gap as narrow as this crystal's is often half the real one, or less."], "on_the_method": {"known_error": "On compounds with a large volume per atom in our tests, it missed measured formation enthalpies by 0.06 eV per atom and volumes by 1.7% on average. Its competing phases and elements may have used any of our builds. Put on one zero, their energies agreed within 0.13 meV per atom in nine of ten, but about one magnetic run in fifty ended in another state."}}, "run_times": {"relaxation_and_ground_state": ["The learned potential PET-MAD, first guess at the structure, which DFT may not use (7 atoms): 9 s on 4 vCPUs (AMD EPYC).", "r²SCAN+rVV10 single point, 2 runs (7 atoms, 36 k-points): 8 s and 13 s (spin-polarised) on 4 vCPUs (Intel Xeon).", "r²SCAN+rVV10 relaxation (7 atoms, 75 k-points, 6 steps): 25 s on 4 vCPUs (Intel Xeon).", "r²SCAN+rVV10 relaxation (7 atoms, 128 k-points, 2 steps): 6 s on 16 vCPUs (Intel Xeon).", "r²SCAN+rVV10 single point with band energies (7 atoms, 64 k-points, bands at 63 k-points): 15 s on 16 vCPUs (Intel Xeon).", "r²SCAN+rVV10 single point with band energies (7 atoms, 64 k-points, bands at 15 k-points): 13 s on 4 vCPUs (Intel Xeon).", "r²SCAN+rVV10+SOC single point with band energies (7 atoms, 36 k-points, bands at 11 k-points): 12 s on 16 vCPUs (Intel Xeon).", "Together these used 13 vCPU-minutes."]}}